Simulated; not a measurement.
{"formula": "WRh2", "space_group": "Pnma", "property": "Bader charges", "method": {"name": "r²SCAN, with Bader's analysis of the density", "program": "our DFT code", "known_error": "In our tests on over 100 crystals, our DFT code's and VASP's mean charges of an element differed by 0.01 e in the median, and by about 0.3 e at most, in perchlorates, where our DFT code's match a calculation with all the electrons."}, "notes": ["A Bader charge is not an oxidation state: in a salt it's usually smaller, and in an alloy it also counts how the atoms share the space.", "Our own script averages the atoms' charges, and gives any maximum of the density on a bond between two like atoms of a non-metal or metalloid to those atoms.", "Electrons between the atoms, as in an electride, count as an atom's unless the density has a maximum there.", "The values leave out spin–orbit coupling."], "structure": {"cell": {"a": 4.774, "b": 4.344, "c": 8.262}, "sites": [["W", "4c", 0.1704, 0.25, 0.1545], ["Rh", "4c", 0.1571, 0.25, 0.8285], ["Rh", "4c", 0.1665, 0.25, 0.4917]], "relaxed_in": "r²SCAN", "starting_structure": "a calculated one from the Alexandria database"}, "values": {"mean_charges_e": {"W": 0.95, "Rh": -0.48}, "mean_basin_volumes_Å3": {"W": 13.4, "Rh": 14.7}}, "ground_state": {"method": "r²SCAN", "program": "our DFT code", "energy_above_hull_meV_per_atom": 0, "magnetic_order": "none"}, "run_times": {"this_property": ["Our DFT code, r²SCAN single point with Bader charges (12 atoms, 540 k-points): 15 s on 16 vCPUs (AMD EPYC)."]}}